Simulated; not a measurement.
{"formula": "C8H24Cl2CuN4O8", "space_group": "P-1", "property": "band gap and magnetic moments under pressure", "method": {"name": "r²SCAN+rVV10, from cells of slightly less and more volume with the shape and atoms relaxed, at 0 K", "program": "dft", "known_error": "In our tests of r²SCAN on nine mostly stiff crystals without moments, the gap's dE/d ln V was on average 1.0 eV from the measured one and its dE/dP 7 meV per GPa, though a soft crystal's error per GPa can be many times that, and those tests say nothing of a magnet's slopes."}, "notes": ["Its molecules, chains or layers are only weakly bound to one another, so the modulus, and any slope per GPa, is rough.", "The remaining notes are on the crystal's structure and ground state.", "Without a U, the gap in r²SCAN+rVV10 of a compound with moments on an open d shell can be several times too narrow.", "r²SCAN+rVV10 can choose the wrong magnetic order, or give one to a crystal that really has none."], "caution": "Some of these results are doubtful; see the notes after them.", "structure": {"cell": {"a": 7.574, "b": 7.824, "c": 8.061, "alpha": 117.41, "beta": 95.97, "gamma": 104.49}, "sites": [["N", "2i", 0.1455, 0.2204, 0.2882], ["N", "2i", 0.2089, 0.0811, 0.8953], ["H", "2i", 0.0505, 0.3211, 0.5448], ["H", "2i", 0.0778, 0.672, 0.6487], ["H", "2i", 0.0893, 0.0606, 0.6404], ["H", "2i", 0.1648, 0.4768, 0.2561], ["H", "2i", 0.2004, -0.0084, 0.3349], ["H", "2i", 0.2555, 0.2337, 0.9424], ["H", "2i", 0.271, 0.9546, 0.6209], ["H", "2i", 0.3082, 0.532, 0.4774], ["H", "2i", 0.3205, 0.048, 0.9396], ["H", "2i", 0.3358, 0.2483, 0.5188], ["H", "2i", 0.3744, 0.4132, 0.2585], ["H", "2i", 0.3871, 0.1348, 0.2888], ["Cu", "1a", 0, 0, 0], ["C", "2i", 0.0083, 0.761, 0.6122], ["C", "2i", 0.1499, 0.9694, 0.6822], ["C", "2i", 0.2542, 0.4232, 0.3215], ["C", "2i", 0.2746, 0.1441, 0.3631], ["O", "2i", 0.1139, 0.7109, 0.997], ["O", "2i", 0.2467, 0.4481, 0.8641], ["O", "2i", 0.3856, 0.764, 0.8816], ["O", "2i", 0.4071, 0.7456, 0.1684], ["Cl", "2i", 0.2886, 0.6668, 0.9795]], "relaxed_in": "r²SCAN+rVV10", "starting_structure": "a measured one from the Crystallography Open Database"}, "values": {"gap_slope_with_pressure_meV_per_GPa": -12.8, "gap_slope_with_log_volume_eV": 0.18, "least_direct_gap_slope_with_log_volume_eV": -1.29, "log_moment_slope_with_log_volume": null, "hydrostatic_bulk_modulus_GPa": 14.4}, "ground_state": {"method": "r²SCAN+rVV10", "program": "dft", "energy_above_hull_meV_per_atom": 528, "band_gap_eV": 1.62, "magnetic_order": "ferromagnetic", "kind_of_order_is_decided_in_this_method": false}, "notes_on_the_results": {"notes": ["With 2% less and more volume (steps of 0.02 in ln V), and the shape and atoms relaxed, in the same magnetic order, the pressure changes by +0.31 and −0.26 GPa, which is a bulk modulus of 14.4 GPa. Each 1% of volume changes a by 0.33%, b by 0.13% and c by 0.52%, and the angles too.", "The r²SCAN+rVV10 gap changes by −4 meV when squeezed and by +3 meV when stretched, so dE/d ln V is 0.18 eV and dE/dP is −12.8 meV per GPa.", "The least direct gap changes by +28 meV when squeezed and by −23 meV when stretched, so its dE/d ln V is −1.29 eV and its dE/dP is 89.3 meV per GPa.", "The moments are too weak for a slope, at 0.025 μB per atom. From the squeezed cell to the stretched one, the integral of the spin density's size is 0.025, 0.025 and 0.025 μB per atom.", "A slope of under 1 eV in the volume is within the method's error, so even its sign is unsure.", "The remaining notes are on the crystal's structure and ground state.", "Its volume ends 9% smaller than in the measured structure from which it began. The calculation leaves out thermal and zero-point expansion.", "The magnetic order is undecided, since the lowest states are too close to rank with confidence. The spins lie 7.6 Å or more apart and hardly couple, so they would be paramagnetic at all but the lowest temperatures."]}, "run_times": {"this_property": ["r²SCAN+rVV10 relaxation in a fixed cell, 11 runs (47 atoms, 100 k-points, spin-polarised): from 57 s (1 step) to 2.9 min (6 steps) on 16 vCPUs (Intel Xeon), summing to 23 min.", "r²SCAN+rVV10 single point with band energies, 3 runs (47 atoms, 100 k-points, spin-polarised): from 68 s (bands at 79 k-points) to 77 s (bands at 51 k-points) on 16 vCPUs (Intel Xeon), summing to 3.7 min.", "Together these used 7.1 vCPU-hours."]}}